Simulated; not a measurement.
{"formula": "Pb(OH)Br", "space_group": "Pnma", "property": "relaxed structure and formation energy", "method": {"name": "r²SCAN", "program": "dft", "known_error": "On oxides and halides in our tests, it missed measured formation enthalpies by 0.07 eV per atom and volumes by 1% on average. Its competing phases and elements may have used any of our builds. Put on one zero, their energies agreed within 0.13 meV per atom in nine of ten, but about one magnetic run in fifty ended in another state."}, "notes": ["A learned potential took the relaxation's first steps, and DFT finished it. No distortion of lower symmetry was looked for, except any that an order of spins or orbitals brings, so the crystal may be unstable against one.", "The values with spin–orbit coupling rest on a further run, with no atom moved. All the others leave it out. In our tests on four compounds of Pb, formation energies lay 0.12 eV per atom below measured enthalpies on average without the coupling, and 0.03 below with it.", "The hull is built from a list of measured and predicted phases of these elements, in the same method. Most of those were relaxed by a learned potential and then loosely by DFT, which in a few left the potential's cell as it was.", "Without spin–orbit coupling, which lowers free atoms of Tl, Pb, Bi and Po, the cohesive energy is too high.", "The formation energy leaves out zero-point energy, which matters with so much hydrogen.", "The formation energy is relative to fcc Pb, O₂ molecules, H₂ molecules and solid Br₂.", "Our list of phases has no other structure of this formula, so none was compared.", "The gap in r²SCAN is typically 20 to 30% too narrow, by our tests.", "With spin–orbit coupling a gap in r²SCAN is usually too narrow, so it needn't be nearer the real one than the gap without."], "structure": {"cell": {"a": 7.447, "b": 4.11, "c": 10.078}, "sites": [["Pb", "4c", 0.1954, 0.25, 0.0822], ["O", "4c", 0.3794, 0.25, 0.4612], ["H", "4c", 0.3018, 0.25, 0.3842], ["Br", "4c", 0.4418, 0.25, 0.8187]], "relaxed_in": "r²SCAN", "before_relaxation": {"source": "a calculated one from the Materials Project", "space_group": "Pnma", "cell": {"a": 7.505, "b": 4.149, "c": 10.179}, "sites": [["Pb", "4c", 0.1956, 0.25, 0.0842], ["O", "4c", 0.3777, 0.25, 0.4617], ["H", "4c", 0.2981, 0.25, 0.3858], ["Br", "4c", 0.4456, 0.25, 0.8202]]}}, "values": {"formation_energy_eV_per_atom": -1.179, "energy_above_hull_meV_per_atom": 0, "cohesive_energy_eV_per_atom": 3.51, "band_gap_eV": 3.61, "gap_is_direct": false, "least_direct_gap_eV": 3.65, "density_g_per_cm3": 6.55, "volume_Å3_per_atom": 19.28, "magnetic_order": "none", "formation_energy_with_spin_orbit_eV_per_atom": -1.1, "band_gap_with_spin_orbit_eV": 3.25, "least_direct_gap_with_spin_orbit_eV": 3.27, "dimensions_of_bonding": 3, "is_polar": false, "nearest_neighbours_Å": {"O–H": 0.97, "Pb–O": 2.39, "H–Br": 2.82}, "neighbours": {"Pb": "3 O (1 at 2.39 and 2 at 2.45 Å) and 5 Br (1 at 3.23, 2 at 3.31 and 2 at 3.54 Å) [PbO₃Br₅ square antiprism]", "O": "1 H at 0.97 Å and 3 Pb (1 at 2.39 and 2 at 2.45 Å)", "H": "1 O at 0.97 Å, facing 2 Br at 2.82 Å (O–H···Br 125°)", "Br": "2 H at 2.82 Å (bonded to other atoms) and 5 Pb (1 at 3.23, 2 at 3.31 and 2 at 3.54 Å)"}, "shortest_distances_of_other_pairs_Å": {"Pb–Pb": 3.93}, "lowest_mixture_of_other_formulas": [{"formula": "Pb9O4Br10", "space_group": "P4/n", "share_of_atoms": 0.479, "formation_energy_eV_per_atom": -1.187, "structure_is_from": "the Materials Project"}, {"formula": "H2O", "space_group": "Cmc2_1", "share_of_atoms": 0.375, "formation_energy_eV_per_atom": -1.045, "structure_is_from": "the Materials Project"}, {"formula": "Pb3O2Br2", "space_group": "Pnma", "share_of_atoms": 0.146, "formation_energy_eV_per_atom": -1.254, "structure_is_from": "the Materials Project"}], "energy_above_that_mixture_meV_per_atom": -35}, "measured": ["Measured: density 6.721 g/cm³ (rhombic (laurionite-type, bromolaurionite), single crystal, 292 K, printed as specific gravity)."], "notes_on_the_results": {"notes": ["Through its 3 O and 5 Br, Pb shares faces with 2 Pb, edges with 6 Pb, and corners with 8 Pb.", "The relaxed crystal is itself among the listed phases, one from the Materials Project, and the Materials Project or the COD lists a sample in its space group.", "No moments survive from a start with parallel spins.", "The band gap is indirect, from a point near k = (0.17, 0, 0) to a point near k = (0.33, 0, 0). At their nearest, the two edges' k-points lie 0.14 Å⁻¹ apart. The least direct gap lies at a point near k = (0.25, 0, 0). Here k is in the reciprocal axes of the conventional cell."]}, "run_times": {"relaxation_and_ground_state": ["r²SCAN single point, 2 runs (16 atoms): 7 s (24 k-points) and 14 s (36 k-points, spin-polarised) on 4 vCPUs (AMD EPYC).", "r²SCAN relaxation (16 atoms, 36 k-points, 6 steps): 14 s on 4 vCPUs (AMD EPYC).", "r²SCAN relaxation (16 atoms, 120 k-points, 2 steps): 6 s on 16 vCPUs (AMD EPYC).", "r²SCAN single point with band energies (16 atoms, 36 k-points, bands at 67 k-points): 7 s on 16 vCPUs (AMD EPYC).", "r²SCAN single point with band energies, 2 runs (16 atoms, 36 k-points): 9 s (bands at 7 k-points) and 12 s (bands at 19 k-points) on 4 vCPUs (AMD EPYC).", "r²SCAN+SOC single point with band energies, 2 runs (16 atoms, 24 k-points): 8 s (bands at 17 k-points) and 10 s (with a search for the band edges over many further k-points) on 16 vCPUs (AMD EPYC).", "Together these used 12 vCPU-minutes."]}}